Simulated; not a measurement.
{"formula": "Nd4Cu(TeO3)5Cl3", "space_group": "C2", "property": "electric field gradients and quadrupole couplings", "method": {"name": "r²SCAN", "program": "our DFT code", "known_error": "In our tests on 74 crystals, 83 quadrupole couplings of various elements lay typically 10% from the measured ones, and within 25% four times in five, though small ones can be far off."}, "notes": ["The gradients are for atoms at rest. Vzz is the tensor's principal value of largest size. A coupling is the size of eQVzz/h, for the isotope's tabulated quadrupole moment Q (Stone, IAEA, INDC(NDS)-0833, 2021). A site's number counts its element's sites in the structure's order.", "Spin–orbit coupling is left out, which can move the gradients at and beside Te. In our tests it moved some heavy elements' by next to nothing, and Bi's in Bi₂Se₃ by over half.", "Any hyperfine field from the 4f moments of Nd is left out.", "The remaining notes are on the crystal's structure and ground state.", "Nd is calculated as trivalent, with its 4f electrons held in the core, so their moment and levels are left out. Its PAW file is pslibrary's, regenerated with an added f projector that was set by agreement with VASP.", "r²SCAN puts Cu's and Ag's filled d levels too high, so such a compound's gap is typically 0.8 to 1.5 eV too narrow, and can close.", "The ground state's values with spin–orbit coupling are our DFT code's without it, plus the changes that VASP finds in r²SCAN, since our DFT code can't add it with our PAW files that hold 4f electrons in the core."], "caution": "Some of these results are doubtful; see the notes after them.", "structure": {"cell": {"a": 23.087, "b": 5.687, "c": 17.774, "beta": 125.01}, "sites": [["Nd", "2a", 0, 0, 0], ["Nd", "2b", 0, 0.0528, 0.5], ["Nd", "4c", 0.0802, 0.4937, 0.1979], ["Nd", "4c", 0.0908, 0.5086, 0.426], ["Nd", "4c", 0.2093, 0.9968, 0.6292], ["Cu", "4c", 0.2063, 0.2722, 0.9103], ["Te", "4c", 0.0042, 0.9647, 0.733], ["Te", "4c", 0.0952, 0.5605, 0.9778], ["Te", "4c", 0.1091, 0.512, 0.6477], ["Te", "4c", 0.192, 0.9587, 0.1865], ["Te", "4c", 0.2039, 0.1013, 0.4113], ["Cl", "4c", 0.0996, 0.4781, 0.8229], ["Cl", "4c", 0.1893, 0.067, 0.7784], ["Cl", "4c", 0.1947, -0.0093, 0.996], ["O", "4c", 0.0129, 0.9029, 0.3828], ["O", "4c", 0.016, 0.4012, 0.594], ["O", "4c", 0.0222, 0.7723, 0.8968], ["O", "4c", 0.0289, 0.3136, 0.9366], ["O", "4c", 0.0568, 0.2239, 0.3006], ["O", "4c", 0.0664, 0.7387, 0.2971], ["O", "4c", 0.0879, 0.6765, 0.0743], ["O", "4c", 0.0946, 0.7598, 0.5661], ["O", "4c", 0.1102, 0.1322, 0.1524], ["O", "4c", 0.1168, 0.288, 0.5741], ["O", "4c", 0.1799, 0.3961, 0.3522], ["O", "4c", 0.1839, 0.2034, 0.4949], ["O", "4c", 0.1883, 0.7202, 0.2574], ["O", "4c", 0.2005, 0.7064, 0.5188], ["O", "4c", 0.2414, 0.6268, 0.7058]], "relaxed_in": "r²SCAN", "starting_structure": "a measured one from the Crystallography Open Database"}, "values": {"sites": {"Nd1": {"Vzz_1e21_V_per_m2": null}, "Nd2": {"Vzz_1e21_V_per_m2": null}, "Nd3": {"Vzz_1e21_V_per_m2": null}, "Nd4": {"Vzz_1e21_V_per_m2": null}, "Nd5": {"Vzz_1e21_V_per_m2": null}, "Cu": {"Vzz_1e21_V_per_m2": 3.46, "asymmetry": 0.55, "Vzz_axis": "at 88° to its shortest bond (to Cl)", "isotope": "63Cu", "quadrupole_coupling_size_MHz": 18.4, "highest_NQR_line_MHz": 9.67}, "Te1": {"Vzz_1e21_V_per_m2": -47.3, "asymmetry": 0.19}, "Te2": {"Vzz_1e21_V_per_m2": -48.4, "asymmetry": 0.11}, "Te3": {"Vzz_1e21_V_per_m2": -46.6, "asymmetry": 0.18}, "Te4": {"Vzz_1e21_V_per_m2": -46.3, "asymmetry": 0.12}, "Te5": {"Vzz_1e21_V_per_m2": -49.9, "asymmetry": 0.14}, "Cl1": {"Vzz_1e21_V_per_m2": -6.71, "asymmetry": 0.24, "isotope": "35Cl", "quadrupole_coupling_size_MHz": 13.3, "highest_NQR_line_MHz": 6.69}, "Cl2": {"Vzz_1e21_V_per_m2": 5.07, "asymmetry": 0.46, "isotope": "35Cl", "quadrupole_coupling_size_MHz": 10.0, "highest_NQR_line_MHz": 5.18}, "Cl3": {"Vzz_1e21_V_per_m2": -8.7, "asymmetry": 0.76, "isotope": "35Cl", "quadrupole_coupling_size_MHz": 17.2, "highest_NQR_line_MHz": 9.39}, "O1": {"Vzz_1e21_V_per_m2": 9.82, "asymmetry": 0.11, "isotope": "17O", "quadrupole_coupling_size_MHz": 6.08, "highest_NQR_line_MHz": 1.82}, "O2": {"Vzz_1e21_V_per_m2": 9.94, "asymmetry": 0.32, "isotope": "17O", "quadrupole_coupling_size_MHz": 6.15, "highest_NQR_line_MHz": 1.81}, "O3": {"Vzz_1e21_V_per_m2": 11.3, "asymmetry": 0.16, "isotope": "17O", "quadrupole_coupling_size_MHz": 7.01, "highest_NQR_line_MHz": 2.09}, "O4": {"Vzz_1e21_V_per_m2": 10.2, "asymmetry": 0.29, "isotope": "17O", "quadrupole_coupling_size_MHz": 6.3, "highest_NQR_line_MHz": 1.86}, "O5": {"Vzz_1e21_V_per_m2": 9.47, "asymmetry": 0.39, "isotope": "17O", "quadrupole_coupling_size_MHz": 5.86, "highest_NQR_line_MHz": 1.71}, "O6": {"Vzz_1e21_V_per_m2": 10.2, "asymmetry": 0.12, "isotope": "17O", "quadrupole_coupling_size_MHz": 6.29, "highest_NQR_line_MHz": 1.88}, "O7": {"Vzz_1e21_V_per_m2": 8.06, "asymmetry": 0.43, "isotope": "17O", "quadrupole_coupling_size_MHz": 4.99, "highest_NQR_line_MHz": 1.45}, "O8": {"Vzz_1e21_V_per_m2": 9.6, "asymmetry": 0.1, "isotope": "17O", "quadrupole_coupling_size_MHz": 5.94, "highest_NQR_line_MHz": 1.78}, "O9": {"Vzz_1e21_V_per_m2": 9.96, "asymmetry": 0.02, "isotope": "17O", "quadrupole_coupling_size_MHz": 6.17, "highest_NQR_line_MHz": 1.85}, "O10": {"Vzz_1e21_V_per_m2": 10.3, "asymmetry": 0.07, "isotope": "17O", "quadrupole_coupling_size_MHz": 6.37, "highest_NQR_line_MHz": 1.91}, "O11": {"Vzz_1e21_V_per_m2": 10.1, "asymmetry": 0.12, "isotope": "17O", "quadrupole_coupling_size_MHz": 6.27, "highest_NQR_line_MHz": 1.88}, "O12": {"Vzz_1e21_V_per_m2": 9.68, "asymmetry": 0.24, "isotope": "17O", "quadrupole_coupling_size_MHz": 5.99, "highest_NQR_line_MHz": 1.78}, "O13": {"Vzz_1e21_V_per_m2": 9.87, "asymmetry": 0.26, "isotope": "17O", "quadrupole_coupling_size_MHz": 6.11, "highest_NQR_line_MHz": 1.81}, "O14": {"Vzz_1e21_V_per_m2": 10.3, "asymmetry": 0.16, "isotope": "17O", "quadrupole_coupling_size_MHz": 6.39, "highest_NQR_line_MHz": 1.91}, "O15": {"Vzz_1e21_V_per_m2": 9.31, "asymmetry": 0.37, "isotope": "17O", "quadrupole_coupling_size_MHz": 5.76, "highest_NQR_line_MHz": 1.68}}}, "ground_state": {"method": "r²SCAN", "program": "our DFT code", "energy_above_hull_meV_per_atom": 0, "magnetic_order_without_4f_moments": "none"}, "notes_on_the_results": {"notes": ["In 10²¹ V/m², Vzz comes out as −11.2 (asymmetry 0.93) at Nd1, +10.5 (asymmetry 0.49) at Nd2, −12.1 (asymmetry 0.97) at Nd3, −11.0 (asymmetry 0.87) at Nd4 and −9.65 (asymmetry 0.36) at Nd5. That isn't given as a value, since the 4f electrons are frozen as a round shell, which leaves out their own gradient.", "By Löwdin's projections, Cu's d orbitals hold 9.88 electrons, and dxy + dx²−y² − (dxz + dyz)/2 − dz² is 0.00, with z along the axis of Vzz. These counts move charge from anions to cations, so they compare only between sites with like neighbours, and to about 0.03 electron. A positive imbalance makes Vzz more positive, but uneven p orbitals, which aren't counted, often outweigh it.", "Where the asymmetry is near 1, Vzz's sign and axis say little."]}, "run_times": {"this_property": ["Our DFT code, r²SCAN single point with electric field gradients (56 atoms, 48 k-points): 1.8 min on 16 vCPUs (Intel Xeon).", "Our DFT code, r²SCAN single point (56 atoms, 48 k-points): 88 s on 16 vCPUs (AMD EPYC).", "Together these used 51 vCPU-minutes."]}}